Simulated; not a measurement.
{"formula": "KSbClF3", "space_group": "Pbca", "property": "infrared spectrum", "method": {"name": "r²SCAN, from the harmonic vibrations at Γ and the Born charges", "program": "dft", "known_error": "In our tests of r²SCAN on 200 measured infrared and Raman lines of 41 crystals, half of the frequencies were within 1.6% and nine in ten within 7%, soft ones worst, but no intensity was compared with a measurement."}, "notes": ["By symmetry, the optical modes are 18Ag + 18B1g + 18B2g + 18B3g, seen in Raman spectra alone; 17B1u + 17B2u + 17B3u, seen in infrared spectra alone; and 18Au, seen in neither.", "Only a few kinds of bond are examined in naming a mode's motion, so it may also stretch others.", "The lines are at their harmonic, transverse frequencies. Stability away from Γ wasn't calculated. Intensities are areas, averaged over directions and for a mole of the formula as it's written. A relative one has the largest as 100, and is null where symmetry forbids the line. Brackets give the direction of the field that is absorbed. Only the main shares of the kinetic energy are given.", "The values leave out spin–orbit coupling.", "The remaining notes are on the crystal's structure and ground state.", "The gap of a halide in r²SCAN is typically 25 to 35% too narrow, by our tests.", "With spin–orbit coupling a gap in r²SCAN is usually too narrow, so it needn't be nearer the real one than the gap without."], "caution": "Some of these results are doubtful; see the notes after them.", "values": {"infrared_active_lines": 51, "strongest_line_cm-1": 482, "its_intensity_km_per_mol": 232, "total_intensity_km_per_mol": 1414, "highest_polar_longitudinal_frequency_cm-1": 575, "lines": [{"frequency_cm-1": 26, "symmetry": "B1u (∥ c)", "relative_intensity": 0, "raman_active": false, "kinetic_energy": "Sb 42%, F 28%, K 18%", "motion": "shifts SbF₃ groups"}, {"frequency_cm-1": 38, "symmetry": "Au", "relative_intensity": null, "raman_active": false, "kinetic_energy": "F 41%, Sb 36%, Cl 17%", "motion": "shifts SbF₃ groups"}, {"frequency_cm-1": 38, "symmetry": "B1g", "relative_intensity": null, "raman_active": true, "kinetic_energy": "Sb 53%, F 26%", "motion": "shifts SbF₃ groups"}, {"frequency_cm-1": 40, "symmetry": "B2g", "relative_intensity": null, "raman_active": true, "kinetic_energy": "F 43%, Sb 36%", "motion": "shifts SbF₃ groups"}, {"frequency_cm-1": 42, "symmetry": "Au", "relative_intensity": null, "raman_active": false, "kinetic_energy": "F 34%, Sb 28%, K 27%"}, {"frequency_cm-1": 43, "symmetry": "B3u (∥ a)", "relative_intensity": 2, "raman_active": false, "kinetic_energy": "F 49%, Sb 24%, K 19%"}, {"frequency_cm-1": 44, "symmetry": "Ag", "relative_intensity": null, "raman_active": true, "kinetic_energy": "Sb 63%, F 19%", "motion": "shifts SbF₃ groups"}, {"frequency_cm-1": 46, "symmetry": "Ag", "relative_intensity": null, "raman_active": true, "kinetic_energy": "Sb 72%, F 20%", "motion": "shifts SbF₃ groups"}, {"frequency_cm-1": 47, "symmetry": "B2u (∥ b)", "relative_intensity": 0, "raman_active": false, "kinetic_energy": "Sb 64%, F 30%", "motion": "shifts SbF₃ groups"}, {"frequency_cm-1": 51, "symmetry": "B1g", "relative_intensity": null, "raman_active": true, "kinetic_energy": "Sb 34%, F 34%, K 21%", "motion": "shifts SbF₃ groups"}, {"frequency_cm-1": 51, "symmetry": "B3g", "relative_intensity": null, "raman_active": true, "kinetic_energy": "Sb 67%, K 16%", "motion": "shifts SbF₃ groups"}, {"frequency_cm-1": 58, "symmetry": "B3g", "relative_intensity": null, "raman_active": true, "kinetic_energy": "Sb 44%, Cl 26%, F 26%", "motion": "shifts SbF₃ groups"}, {"frequency_cm-1": 61, "symmetry": "B2u (∥ b)", "relative_intensity": 4, "raman_active": false, "kinetic_energy": "Sb 65%, F 22%", "motion": "shifts SbF₃ groups"}, {"frequency_cm-1": 61, "symmetry": "B1u (∥ c)", "relative_intensity": 0, "raman_active": false, "kinetic_energy": "Sb 48%, Cl 26%, K 19%"}, {"frequency_cm-1": 61, "symmetry": "B2g", "relative_intensity": null, "raman_active": true, "kinetic_energy": "Sb 56%, F 21%", "motion": "shifts SbF₃ groups"}, {"frequency_cm-1": 63, "symmetry": "B2g", "relative_intensity": null, "raman_active": true, "kinetic_energy": "Sb 55%, F 22%", "motion": "shifts SbF₃ groups"}, {"frequency_cm-1": 64, "symmetry": "B1g", "relative_intensity": null, "raman_active": true, "kinetic_energy": "Sb 52%, F 24%, K 20%", "motion": "shifts SbF₃ groups"}, {"frequency_cm-1": 66, "symmetry": "Ag", "relative_intensity": null, "raman_active": true, "kinetic_energy": "K 28%, F 26%, Sb 25%"}, {"frequency_cm-1": 68, "symmetry": "Au", "relative_intensity": null, "raman_active": false, "kinetic_energy": "Sb 50%, F 27%, Cl 15%", "motion": "shifts SbF₃ groups"}, {"frequency_cm-1": 68, "symmetry": "B3g", "relative_intensity": null, "raman_active": true, "kinetic_energy": "Sb 40%, Cl 23%, F 21%", "motion": "shifts SbF₃ groups"}, {"frequency_cm-1": 73, "symmetry": "B3g", "relative_intensity": null, "raman_active": true, "kinetic_energy": "F 33%, Sb 31%, K 28%"}, {"frequency_cm-1": 76, "symmetry": "B3u (∥ a)", "relative_intensity": 5, "raman_active": false, "kinetic_energy": "Sb 47%, F 33%, Cl 16%", "motion": "shifts SbF₃ groups"}, {"frequency_cm-1": 77, "symmetry": "Ag", "relative_intensity": null, "raman_active": true, "kinetic_energy": "Sb 32%, K 26%, F 22%"}, {"frequency_cm-1": 78, "symmetry": "B2u (∥ b)", "relative_intensity": 4, "raman_active": false, "kinetic_energy": "Cl 46%, K 23%, F 19%"}, {"frequency_cm-1": 78, "symmetry": "B1u (∥ c)", "relative_intensity": 0, "raman_active": false, "kinetic_energy": "F 41%, Sb 36%", "motion": "shifts SbF₃ groups"}, {"frequency_cm-1": 82, "symmetry": "B3u (∥ a)", "relative_intensity": 2, "raman_active": false, "kinetic_energy": "Cl 60%, F 20%, K 17%"}, {"frequency_cm-1": 85, "symmetry": "Ag", "relative_intensity": null, "raman_active": true, "kinetic_energy": "Cl 38%, K 34%, F 22%"}, {"frequency_cm-1": 86, "symmetry": "Au", "relative_intensity": null, "raman_active": false, "kinetic_energy": "K 51%, F 24%, Sb 21%"}, {"frequency_cm-1": 86, "symmetry": "B2u (∥ b)", "relative_intensity": 0, "raman_active": false, "kinetic_energy": "K 40%, Cl 35%"}, {"frequency_cm-1": 87, "symmetry": "B3u (∥ a)", "relative_intensity": 0, "raman_active": false, "kinetic_energy": "K 59%, Sb 19%"}, {"frequency_cm-1": 90, "symmetry": "Au", "relative_intensity": null, "raman_active": false, "kinetic_energy": "Cl 45%, Sb 28%, K 17%"}, {"frequency_cm-1": 90, "symmetry": "B2g", "relative_intensity": null, "raman_active": true, "kinetic_energy": "K 30%, Cl 29%, F 29%"}, {"frequency_cm-1": 90, "symmetry": "B3g", "relative_intensity": null, "raman_active": true, "kinetic_energy": "K 51%, F 23%"}, {"frequency_cm-1": 92, "symmetry": "B1g", "relative_intensity": null, "raman_active": true, "kinetic_energy": "Cl 65%, F 19%"}, {"frequency_cm-1": 94, "symmetry": "B2g", "relative_intensity": null, "raman_active": true, "kinetic_energy": "Cl 73%"}, {"frequency_cm-1": 100, "symmetry": "Au", "relative_intensity": null, "raman_active": false, "kinetic_energy": "Cl 39%, K 26%, F 24%"}, {"frequency_cm-1": 100, "symmetry": "Ag", "relative_intensity": null, "raman_active": true, "kinetic_energy": "K 38%, Cl 31%, F 28%"}, {"frequency_cm-1": 101, "symmetry": "B1u (∥ c)", "relative_intensity": 10, "raman_active": false, "kinetic_energy": "Cl 49%, K 35%"}, {"frequency_cm-1": 105, "symmetry": "B3u (∥ a)", "relative_intensity": 6, "raman_active": false, "kinetic_energy": "Sb 54%, K 25%, F 17%"}, {"frequency_cm-1": 106, "symmetry": "B2g", "relative_intensity": null, "raman_active": true, "kinetic_energy": "K 49%, Cl 28%, F 16%"}, {"frequency_cm-1": 106, "symmetry": "B3g", "relative_intensity": null, "raman_active": true, "kinetic_energy": "K 50%, Cl 35%"}, {"frequency_cm-1": 107, "symmetry": "B1u (∥ c)", "relative_intensity": 18, "raman_active": false, "kinetic_energy": "K 43%, Cl 41%"}, {"frequency_cm-1": 107, "symmetry": "B1g", "relative_intensity": null, "raman_active": true, "kinetic_energy": "Cl 35%, F 32%, K 30%"}, {"frequency_cm-1": 107, "symmetry": "B2u (∥ b)", "relative_intensity": 1, "raman_active": false, "kinetic_energy": "Cl 58%, F 28%"}, {"frequency_cm-1": 109, "symmetry": "Ag", "relative_intensity": null, "raman_active": true, "kinetic_energy": "Cl 46%, K 36%"}, {"frequency_cm-1": 109, "symmetry": "B1g", "relative_intensity": null, "raman_active": true, "kinetic_energy": "K 45%, F 30%"}, {"frequency_cm-1": 111, "symmetry": "Au", "relative_intensity": null, "raman_active": false, "kinetic_energy": "Cl 64%, K 18%"}, {"frequency_cm-1": 113, "symmetry": "B3g", "relative_intensity": null, "raman_active": true, "kinetic_energy": "K 50%, F 25%, Cl 23%"}, {"frequency_cm-1": 114, "symmetry": "B2u (∥ b)", "relative_intensity": 37, "raman_active": false, "kinetic_energy": "Cl 69%"}, {"frequency_cm-1": 115, "symmetry": "Ag", "relative_intensity": null, "raman_active": true, "kinetic_energy": "K 39%, Cl 33%, Sb 16%"}, {"frequency_cm-1": 117, "symmetry": "B1g", "relative_intensity": null, "raman_active": true, "kinetic_energy": "Cl 66%, Sb 16%"}, {"frequency_cm-1": 118, "symmetry": "B2g", "relative_intensity": null, "raman_active": true, "kinetic_energy": "Cl 52%, K 20%, F 15%"}, {"frequency_cm-1": 119, "symmetry": "B3u (∥ a)", "relative_intensity": 51, "raman_active": false, "kinetic_energy": "Cl 77%"}, {"frequency_cm-1": 119, "symmetry": "B3g", "relative_intensity": null, "raman_active": true, "kinetic_energy": "Cl 44%, F 30%, K 20%"}, {"frequency_cm-1": 120, "symmetry": "Au", "relative_intensity": null, "raman_active": false, "kinetic_energy": "Cl 35%, F 25%, K 25%"}, {"frequency_cm-1": 121, "symmetry": "B1u (∥ c)", "relative_intensity": 3, "raman_active": false, "kinetic_energy": "F 40%, Cl 39%"}, {"frequency_cm-1": 122, "symmetry": "Ag", "relative_intensity": null, "raman_active": true, "kinetic_energy": "Cl 43%, K 39%"}, {"frequency_cm-1": 123, "symmetry": "B1u (∥ c)", "relative_intensity": 5, "raman_active": false, "kinetic_energy": "K 34%, Cl 31%, F 27%"}, {"frequency_cm-1": 127, "symmetry": "B1g", "relative_intensity": null, "raman_active": true, "kinetic_energy": "F 39%, Sb 26%, K 23%"}, {"frequency_cm-1": 127, "symmetry": "B3u (∥ a)", "relative_intensity": 0, "raman_active": false, "kinetic_energy": "Cl 37%, F 25%, K 20%"}, {"frequency_cm-1": 128, "symmetry": "B2g", "relative_intensity": null, "raman_active": true, "kinetic_energy": "K 43%, F 38%"}, {"frequency_cm-1": 129, "symmetry": "B2u (∥ b)", "relative_intensity": 0, "raman_active": false, "kinetic_energy": "F 55%, K 30%", "motion": "turns SbF₃ groups"}, {"frequency_cm-1": 132, "symmetry": "B3u (∥ a)", "relative_intensity": 0, "raman_active": false, "kinetic_energy": "F 44%, K 33%, Cl 20%"}, {"frequency_cm-1": 133, "symmetry": "B3g", "relative_intensity": null, "raman_active": true, "kinetic_energy": "Cl 41%, F 26%, K 19%"}, {"frequency_cm-1": 134, "symmetry": "B2u (∥ b)", "relative_intensity": 0, "raman_active": false, "kinetic_energy": "K 58%, F 20%"}, {"frequency_cm-1": 134, "symmetry": "B1g", "relative_intensity": null, "raman_active": true, "kinetic_energy": "K 52%, F 21%"}, {"frequency_cm-1": 135, "symmetry": "Au", "relative_intensity": null, "raman_active": false, "kinetic_energy": "K 52%, F 34%"}, {"frequency_cm-1": 136, "symmetry": "B2g", "relative_intensity": null, "raman_active": true, "kinetic_energy": "K 35%, F 26%, Cl 21%"}, {"frequency_cm-1": 140, "symmetry": "B3u (∥ a)", "relative_intensity": 0, "raman_active": false, "kinetic_energy": "F 49%, K 44%"}, {"frequency_cm-1": 141, "symmetry": "B1u (∥ c)", "relative_intensity": 1, "raman_active": false, "kinetic_energy": "K 75%, F 16%"}, {"frequency_cm-1": 143, "symmetry": "B2u (∥ b)", "relative_intensity": 24, "raman_active": false, "kinetic_energy": "F 49%, K 46%"}, {"frequency_cm-1": 145, "symmetry": "Ag", "relative_intensity": null, "raman_active": true, "kinetic_energy": "F 74%, K 18%", "motion": "turns SbF₃ groups"}, {"frequency_cm-1": 146, "symmetry": "B1u (∥ c)", "relative_intensity": 7, "raman_active": false, "kinetic_energy": "F 47%, K 26%, Cl 18%"}, {"frequency_cm-1": 147, "symmetry": "B1g", "relative_intensity": null, "raman_active": true, "kinetic_energy": "F 46%, K 30%, Cl 15%"}, {"frequency_cm-1": 148, "symmetry": "Au", "relative_intensity": null, "raman_active": false, "kinetic_energy": "F 66%, Cl 21%", "motion": "turns SbF₃ groups"}, {"frequency_cm-1": 150, "symmetry": "B1u (∥ c)", "relative_intensity": 7, "raman_active": false, "kinetic_energy": "F 70%, Sb 17%", "motion": "turns SbF₃ groups"}, {"frequency_cm-1": 151, "symmetry": "B2g", "relative_intensity": null, "raman_active": true, "kinetic_energy": "F 65%, Sb 18%", "motion": "turns SbF₃ groups"}, {"frequency_cm-1": 152, "symmetry": "B3g", "relative_intensity": null, "raman_active": true, "kinetic_energy": "F 61%, K 29%"}, {"frequency_cm-1": 160, "symmetry": "Au", "relative_intensity": null, "raman_active": false, "kinetic_energy": "K 42%, Sb 25%, F 18%"}, {"frequency_cm-1": 162, "symmetry": "B2u (∥ b)", "relative_intensity": 2, "raman_active": false, "kinetic_energy": "F 57%, Cl 24%", "motion": "turns SbF₃ groups"}, {"frequency_cm-1": 163, "symmetry": "B3u (∥ a)", "relative_intensity": 3, "raman_active": false, "kinetic_energy": "K 37%, F 34%, Cl 17%"}, {"frequency_cm-1": 167, "symmetry": "B2g", "relative_intensity": null, "raman_active": true, "kinetic_energy": "F 39%, Cl 36%, K 18%"}, {"frequency_cm-1": 168, "symmetry": "Ag", "relative_intensity": null, "raman_active": true, "kinetic_energy": "F 55%, Cl 19%, K 17%", "motion": "turns SbF₃ groups"}, {"frequency_cm-1": 169, "symmetry": "B3g", "relative_intensity": null, "raman_active": true, "kinetic_energy": "F 63%, Cl 19%", "motion": "turns SbF₃ groups"}, {"frequency_cm-1": 170, "symmetry": "Ag", "relative_intensity": null, "raman_active": true, "kinetic_energy": "F 65%, Cl 22%", "motion": "turns SbF₃ groups"}, {"frequency_cm-1": 172, "symmetry": "Au", "relative_intensity": null, "raman_active": false, "kinetic_energy": "F 62%, K 24%", "motion": "turns SbF₃ groups"}, {"frequency_cm-1": 173, "symmetry": "B2u (∥ b)", "relative_intensity": 4, "raman_active": false, "kinetic_energy": "F 44%, K 31%, Cl 15%"}, {"frequency_cm-1": 174, "symmetry": "B1g", "relative_intensity": null, "raman_active": true, "kinetic_energy": "F 63%, Cl 28%", "motion": "turns SbF₃ groups"}, {"frequency_cm-1": 174, "symmetry": "B3u (∥ a)", "relative_intensity": 7, "raman_active": false, "kinetic_energy": "F 62%, Cl 22%", "motion": "turns SbF₃ groups"}, {"frequency_cm-1": 176, "symmetry": "B2g", "relative_intensity": null, "raman_active": true, "kinetic_energy": "K 49%, F 45%"}, {"frequency_cm-1": 180, "symmetry": "B1g", "relative_intensity": null, "raman_active": true, "kinetic_energy": "K 54%, F 28%"}, {"frequency_cm-1": 181, "symmetry": "B1u (∥ c)", "relative_intensity": 1, "raman_active": false, "kinetic_energy": "F 46%, Cl 36%"}, {"frequency_cm-1": 187, "symmetry": "B3g", "relative_intensity": null, "raman_active": true, "kinetic_energy": "Cl 44%, F 40%"}, {"frequency_cm-1": 232, "symmetry": "B1u (∥ c)", "relative_intensity": 8, "raman_active": false, "kinetic_energy": "F 89%", "motion": "bends SbF₃ groups"}, {"frequency_cm-1": 233, "symmetry": "Au", "relative_intensity": null, "raman_active": false, "kinetic_energy": "F 86%", "motion": "bends SbF₃ groups"}, {"frequency_cm-1": 235, "symmetry": "B3g", "relative_intensity": null, "raman_active": true, "kinetic_energy": "F 93%", "motion": "bends SbF₃ groups"}, {"frequency_cm-1": 235, "symmetry": "B3u (∥ a)", "relative_intensity": 1, "raman_active": false, "kinetic_energy": "F 89%", "motion": "bends SbF₃ groups"}, {"frequency_cm-1": 236, "symmetry": "Ag", "relative_intensity": null, "raman_active": true, "kinetic_energy": "F 91%", "motion": "bends SbF₃ groups"}, {"frequency_cm-1": 236, "symmetry": "B2u (∥ b)", "relative_intensity": 7, "raman_active": false, "kinetic_energy": "F 87%", "motion": "bends SbF₃ groups"}, {"frequency_cm-1": 243, "symmetry": "B1g", "relative_intensity": null, "raman_active": true, "kinetic_energy": "F 89%", "motion": "bends SbF₃ groups"}, {"frequency_cm-1": 244, "symmetry": "B2g", "relative_intensity": null, "raman_active": true, "kinetic_energy": "F 88%", "motion": "bends SbF₃ groups"}, {"frequency_cm-1": 247, "symmetry": "B1u (∥ c)", "relative_intensity": 7, "raman_active": false, "kinetic_energy": "F 88%", "motion": "bends SbF₃ groups"}, {"frequency_cm-1": 248, "symmetry": "B2u (∥ b)", "relative_intensity": 3, "raman_active": false, "kinetic_energy": "F 90%", "motion": "bends SbF₃ groups"}, {"frequency_cm-1": 253, "symmetry": "Ag", "relative_intensity": null, "raman_active": true, "kinetic_energy": "F 89%", "motion": "bends SbF₃ groups"}, {"frequency_cm-1": 259, "symmetry": "B3u (∥ a)", "relative_intensity": 3, "raman_active": false, "kinetic_energy": "F 89%", "motion": "bends SbF₃ groups"}, {"frequency_cm-1": 261, "symmetry": "Au", "relative_intensity": null, "raman_active": false, "kinetic_energy": "F 92%", "motion": "bends SbF₃ groups"}, {"frequency_cm-1": 262, "symmetry": "B3g", "relative_intensity": null, "raman_active": true, "kinetic_energy": "F 86%", "motion": "bends SbF₃ groups"}, {"frequency_cm-1": 263, "symmetry": "B1g", "relative_intensity": null, "raman_active": true, "kinetic_energy": "F 90%", "motion": "bends SbF₃ groups"}, {"frequency_cm-1": 264, "symmetry": "B2g", "relative_intensity": null, "raman_active": true, "kinetic_energy": "F 91%", "motion": "bends SbF₃ groups"}, {"frequency_cm-1": 291, "symmetry": "Ag", "relative_intensity": null, "raman_active": true, "kinetic_energy": "F 90%", "motion": "bends SbF₃ groups"}, {"frequency_cm-1": 292, "symmetry": "B3u (∥ a)", "relative_intensity": 10, "raman_active": false, "kinetic_energy": "F 87%", "motion": "bends SbF₃ groups"}, {"frequency_cm-1": 292, "symmetry": "Au", "relative_intensity": null, "raman_active": false, "kinetic_energy": "F 86%", "motion": "bends SbF₃ groups"}, {"frequency_cm-1": 292, "symmetry": "B1g", "relative_intensity": null, "raman_active": true, "kinetic_energy": "F 86%", "motion": "bends SbF₃ groups"}, {"frequency_cm-1": 292, "symmetry": "B2u (∥ b)", "relative_intensity": 8, "raman_active": false, "kinetic_energy": "F 89%", "motion": "bends SbF₃ groups"}, {"frequency_cm-1": 293, "symmetry": "B1u (∥ c)", "relative_intensity": 3, "raman_active": false, "kinetic_energy": "F 87%", "motion": "bends SbF₃ groups"}, {"frequency_cm-1": 293, "symmetry": "B2g", "relative_intensity": null, "raman_active": true, "kinetic_energy": "F 84%", "motion": "bends SbF₃ groups"}, {"frequency_cm-1": 295, "symmetry": "B3g", "relative_intensity": null, "raman_active": true, "kinetic_energy": "F 88%", "motion": "bends SbF₃ groups"}, {"frequency_cm-1": 482, "symmetry": "B2u (∥ b)", "relative_intensity": 100, "raman_active": false, "kinetic_energy": "F 90%", "motion": "stretches Sb–F antisymmetrically"}, {"frequency_cm-1": 484, "symmetry": "Ag", "relative_intensity": null, "raman_active": true, "kinetic_energy": "F 90%", "motion": "stretches Sb–F antisymmetrically"}, {"frequency_cm-1": 484, "symmetry": "B1g", "relative_intensity": null, "raman_active": true, "kinetic_energy": "F 90%", "motion": "stretches Sb–F antisymmetrically"}, {"frequency_cm-1": 486, "symmetry": "B1u (∥ c)", "relative_intensity": 7, "raman_active": false, "kinetic_energy": "F 90%", "motion": "stretches Sb–F antisymmetrically"}, {"frequency_cm-1": 487, "symmetry": "B3u (∥ a)", "relative_intensity": 87, "raman_active": false, "kinetic_energy": "F 89%", "motion": "stretches Sb–F antisymmetrically"}, {"frequency_cm-1": 487, "symmetry": "B2g", "relative_intensity": null, "raman_active": true, "kinetic_energy": "F 89%", "motion": "stretches Sb–F antisymmetrically"}, {"frequency_cm-1": 489, "symmetry": "B3g", "relative_intensity": null, "raman_active": true, "kinetic_energy": "F 90%", "motion": "stretches Sb–F antisymmetrically"}, {"frequency_cm-1": 490, "symmetry": "Au", "relative_intensity": null, "raman_active": false, "kinetic_energy": "F 89%", "motion": "stretches Sb–F antisymmetrically"}, {"frequency_cm-1": 493, "symmetry": "Ag", "relative_intensity": null, "raman_active": true, "kinetic_energy": "F 89%", "motion": "stretches Sb–F antisymmetrically"}, {"frequency_cm-1": 503, "symmetry": "B3g", "relative_intensity": null, "raman_active": true, "kinetic_energy": "F 88%", "motion": "stretches Sb–F antisymmetrically"}, {"frequency_cm-1": 509, "symmetry": "B2u (∥ b)", "relative_intensity": 23, "raman_active": false, "kinetic_energy": "F 89%", "motion": "stretches Sb–F"}, {"frequency_cm-1": 512, "symmetry": "B2g", "relative_intensity": null, "raman_active": true, "kinetic_energy": "F 88%", "motion": "stretches Sb–F antisymmetrically"}, {"frequency_cm-1": 513, "symmetry": "B1g", "relative_intensity": null, "raman_active": true, "kinetic_energy": "F 88%", "motion": "stretches Sb–F antisymmetrically"}, {"frequency_cm-1": 513, "symmetry": "Au", "relative_intensity": null, "raman_active": false, "kinetic_energy": "F 88%", "motion": "stretches Sb–F antisymmetrically"}, {"frequency_cm-1": 515, "symmetry": "B3u (∥ a)", "relative_intensity": 27, "raman_active": false, "kinetic_energy": "F 88%", "motion": "stretches Sb–F antisymmetrically"}, {"frequency_cm-1": 518, "symmetry": "B1u (∥ c)", "relative_intensity": 32, "raman_active": false, "kinetic_energy": "F 89%", "motion": "stretches Sb–F antisymmetrically"}, {"frequency_cm-1": 541, "symmetry": "B1u (∥ c)", "relative_intensity": 64, "raman_active": false, "kinetic_energy": "F 86%", "motion": "stretches Sb–F symmetrically"}, {"frequency_cm-1": 547, "symmetry": "B3u (∥ a)", "relative_intensity": 6, "raman_active": false, "kinetic_energy": "F 86%", "motion": "stretches Sb–F symmetrically"}, {"frequency_cm-1": 550, "symmetry": "Au", "relative_intensity": null, "raman_active": false, "kinetic_energy": "F 86%", "motion": "stretches Sb–F symmetrically"}, {"frequency_cm-1": 551, "symmetry": "Ag", "relative_intensity": null, "raman_active": true, "kinetic_energy": "F 86%", "motion": "stretches Sb–F symmetrically"}, {"frequency_cm-1": 551, "symmetry": "B1g", "relative_intensity": null, "raman_active": true, "kinetic_energy": "F 86%", "motion": "stretches Sb–F symmetrically"}, {"frequency_cm-1": 557, "symmetry": "B2g", "relative_intensity": null, "raman_active": true, "kinetic_energy": "F 86%", "motion": "stretches Sb–F symmetrically"}, {"frequency_cm-1": 560, "symmetry": "B2u (∥ b)", "relative_intensity": 1, "raman_active": false, "kinetic_energy": "F 86%", "motion": "stretches Sb–F"}, {"frequency_cm-1": 570, "symmetry": "B3g", "relative_intensity": null, "raman_active": true, "kinetic_energy": "F 84%, Sb 15%", "motion": "stretches Sb–F symmetrically"}]}, "structure": {"cell": {"a": 7.997, "b": 8.076, "c": 14.715}, "sites": [["K", "8c", 0.1814, 0.1964, 0.059], ["Sb", "8c", 0.1287, 0.0036, 0.3246], ["Cl", "8c", 0.0165, 0.1304, 0.8554], ["F", "8c", 0.1096, 0.7332, 0.8535], ["F", "8c", 0.1131, 0.4972, 0.1505], ["F", "8c", 0.1629, 0.0342, 0.4553]], "relaxed_in": "r²SCAN", "starting_structure": "a calculated one from the Materials Project"}, "ground_state": {"method": "r²SCAN", "program": "dft", "energy_above_hull_meV_per_atom": 0, "magnetic_order": "none"}, "notes_on_the_results": {"notes": ["The second strongest line, at 487 cm⁻¹, is 87% as strong as the strongest, so a small error could make them change places.", "The Born charges, as means over directions and each element's atoms, are 1.28 for K, 3.59 for Sb, −1.42 for Cl and −1.15 for F. A line's dipole needn't follow from the mean Born charges, since their principal values run from −1.71 to −1.09 for Cl and from −2.06 to −0.56 for F.", "The remaining notes are on the crystal's structure and ground state.", "The ground state's band edges weren't searched for again with spin–orbit coupling, so its gap with that may be too wide."]}, "run_times": {"this_property": ["r²SCAN DFPT Γ-point phonons, permittivity and Born charges with their ground state (48 atoms, 18 k-points, further k-points of its own for the field's response): 6.3 min on 16 vCPUs (Intel Xeon)."]}}